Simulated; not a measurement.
{"formula": "Cu2ZnGeS4", "space_group": "I-4", "property": "an insulator's band gap by Slater's half-occupation idea, a semilocal stand-in for GW", "method": {"name": "the DFT-1/2 method, starting from the crystal as relaxed in r²SCAN", "program": "VASP 6.6.1; Quantum ESPRESSO 7.5 for the free atoms' tabulated potentials", "run_in": "PBEsol-1/2", "in_general": "Ferreira, Marques and Teles's method (2008) adds to PBEsol the change in an atom's potential on losing half an electron, cut off to give the widest gap. It is self-consistent, without spin–orbit coupling. Against Tran and Blaha's measured gaps (2017), ours average 0.3 eV too wide for 32 semiconductors (at worst 1.0), and too narrow for five wide-gap oxides (0.5), seven wide-gap halides (1.0), and copper(I) oxide and halides (0.9). Quantum ESPRESSO's atomic code gives that change in the potential, and VASP the levels. Our own scripts trim the change, add it to the PAW data, choose the shells and radii, and find the band edges.", "caveats": ["The compounds of copper(I) that we compared with measurement have much Cu d at the top too. On average the gaps of three halides and an oxide came out 0.9 eV too narrow, and those of six chalcopyrites with S, Se or Te 0.3 eV.", "Its base functional and its rule for d shells were kept here partly because the alternatives overshot measured gaps further, and this crystal may have been among those compared."]}, "notes": ["In plain PBEsol, the valence top's projection on the atoms' orbitals is 56% Cu d and 38% S p. Half an electron was taken from each of Cu 3d and S 3p."], "values": {"band_gap_in_PBEsol-1/2_in_eV": 1.5, "excess_of_the_least_direct_gap_over_the_band_gap_in_PBEsol-1/2_in_eV": 0}, "structure": {"cell": {"a": 5.308, "c": 10.526}, "sites": [["Cu", "2a", 0, 0, 0], ["Cu", "2c", 0, 0.5, 0.25], ["Zn", "2b", 0, 0, 0.5], ["Ge", "2d", 0, 0.5, 0.75], ["S", "8g", 0.2423, 0.2501, 0.8729]], "relaxed_in": "r²SCAN", "starting_structure": "a calculated one from the Materials Cloud three-dimensional crystals database, as copied in the data set Massive Atomic Diversity"}, "notes_on_the_results": {"notes": ["Band gap in PBEsol-1/2, by VASP, on the structure that r²SCAN gave: 1.50 eV, direct, at Γ.", "The radii were scanned on a coarser k-mesh, where plain PBEsol gives a gap of 0.62 eV. Each shell was scanned with the other kept shells corrected. With Cu 3d's potential cut off at 1.13, 1.32 and 1.55 Å, the gap is 1.46, 1.48 and 1.46 eV, against 0.76 without it, so 1.32 Å was taken. With S 3p's potential cut off at 1.58, 1.85 and 2.16 Å, the gap is 1.41, 1.48 and 1.41 eV, against 1.08 without it, so 1.84 Å was taken, at the peak of a curve through those.", "With the correction, the projection is 56% Cu d and 37% S p at the valence top, and 30% Ge s, 26% S p and 24% S s at the conduction bottom. The compounds of copper(I) that we compared with measurement have much Cu d at the top too. On average the gaps of three halides and an oxide came out 0.9 eV too narrow, and those of six chalcopyrites with S, Se or Te 0.3 eV.", "Band gap in r²SCAN itself, by our DFT code in the ground state: 1.02 eV, direct, at Γ."]}, "run_times": {"this_calculation": ["VASP, PBEsol-1/2 ground state and band-edge search, with the coarser runs that choose the correction (8 atoms, 75 k-points): 2.5 min on 16 vCPUs (Intel Xeon)."]}}